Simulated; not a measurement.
{"formula": "UOBr", "space_group": "R-3m", "property": "electric field gradients and quadrupole couplings", "method": {"name": "r²SCAN+rVV10", "program": "dft", "known_error": "These runs use the DFT code's usual PAW data, as the ground state did."}, "notes": ["The gradients are for atoms at rest. Vzz is the tensor's principal value of largest size. A coupling is the size of eQVzz/h, for the isotope's tabulated quadrupole moment Q (Stone, IAEA, INDC(NDS)-0833, 2021).", "Spin–orbit coupling is left out, which can move the gradients at and beside U. In our tests it moved some heavy elements' by next to nothing, and Bi's in Bi₂Se₃ by over half.", "The gradients are those of the magnetic state, whose order, uneven filling of the orbitals or slight distortion can give a site a gradient or an asymmetry that the structure's symmetry forbids. Where it makes a site's atoms differ, the largest is given. An NQR line leaves out the hyperfine field of that order, which would split it.", "The remaining notes are on the crystal's structure and ground state.", "A partly filled 5f shell has several states in r²SCAN, and a calculation can end in one that is up to 0.1 eV per atom above the lowest, with another gap and another ranking of the magnetic orders.", "The ground state's moments on uranium are the spins alone, without the orbital moments that spin–orbit coupling brings. The real moments on uranium, and their order, may be quite different, or they may vanish.", "r²SCAN+rVV10 can give a metal moments that are too large, or that the real one lacks, and can choose the wrong order."], "caution": "Some of these results are doubtful; see the notes after them.", "structure": {"cell": {"a": 3.891, "c": 30.765}, "sites": [["U", "6c", 0, 0, 0.2155], ["O", "6c", 0, 0, 0.1361], ["Br", "6c", 0, 0, 0.3846]], "relaxed_in": "r²SCAN+rVV10", "starting_structure": "a calculated one, made by putting other elements into a structure from the Materials Project or the Crystallography Open Database and relaxing it with the learned potential PET-OMat"}, "values": {"sites": {"U": {"Vzz_1e21_V_per_m2": null}, "O": {"Vzz_1e21_V_per_m2": 0.2, "asymmetry": 0.0, "isotope": "17O", "quadrupole_coupling_size_MHz": 0.126, "highest_NQR_line_MHz": 0.038}, "Br": {"Vzz_1e21_V_per_m2": 2.45, "asymmetry": 0.0, "Vzz_axis": "along c", "isotope": "79Br", "quadrupole_coupling_size_MHz": 18.3, "highest_NQR_line_MHz": 9.13}}}, "ground_state": {"method": "r²SCAN+rVV10", "program": "dft", "energy_above_hull_meV_per_atom": 25, "magnetic_order": "antiferromagnetic"}, "notes_on_the_results": {"notes": ["In 10²¹ V/m², Vzz comes out as +7.91 (asymmetry 0.00) at U. That isn't given as a value, since the f shell may be partly filled, and this calculation can't be relied on for which of its orbitals are filled.", "By Löwdin's projections in the DFT code, Br's p orbital along the axis of Vzz holds 1.75 electrons, and the two across it 1.76 each on average. These counts move charge from anions to cations, so they compare only between sites with like neighbours, and to about 0.03 electron. In our tests an imbalance of under 0.2 electron followed the gradient poorly.", "At O, a coarser mesh of k-points may change the gradient by up to a quarter, or by 0.04 × 10²¹ V/m² where it is small.", "The remaining notes are on the crystal's structure and ground state.", "The crystal lies 25 meV per atom above another structure of this formula, one built by analogy with a form of PuOBr, in space group P4/nmm.", "r²SCAN puts the filled 5f levels of uranium too high and the empty ones too low, which can close a gap. Such salts are usually insulators, so the real crystal may well have a gap."]}, "run_times": {"this_property": ["r²SCAN+rVV10 single point with electric field gradients (6 atoms, 3,267 k-points, spin-polarised): 3.7 min on 4 vCPUs (Intel Xeon).", "r²SCAN+rVV10 single point with electric field gradients on a coarser k-mesh as a check (6 atoms, 1,728 k-points, spin-polarised): 2.5 min on 4 vCPUs (Intel Xeon).", "r²SCAN+rVV10 single point (6 atoms, 784 k-points, spin-polarised): 53 s on 16 vCPUs (Intel Xeon).", "Together these used 39 vCPU-minutes."]}}